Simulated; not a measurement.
{"formula": "Sr4GeN4", "space_group": "C2/c", "property": "lattice thermal conductivity", "of": {"temperature_K": 600}, "method": {"name": "the phonons' Boltzmann equation by relaxation times, with three-phonon and isotope scattering, and wave-like tunnelling between branches, on forces from r²SCAN", "program": "The DFT code and phono3py 4.13, with our own scripts for the force constants", "known_error": "In our tests near 300 K, some in PBEsol, crystals that were too anharmonic for this method or had imaginary modes came out at 0.3 to 4 times the measured value."}, "notes": ["The crystal is taken as perfectly ordered, and any mixing of its elements on one kind of site, as in a solid solution, would usually lower the conductivity, and greatly if their masses differ widely.", "An element's sites are numbered in the order in which the structure lists them.", "Wavevectors q are in the reciprocal axes of the conventional cell.", "The remaining notes are on the crystal's structure and ground state.", "The gap in r²SCAN is typically 20 to 30% too narrow, by our tests."], "caution": "Some of these results are doubtful; see the notes after them.", "structure": {"cell": {"a": 6.715, "b": 11.905, "c": 8.501, "beta": 105.75}, "sites": [["Sr", "8f", 0.1488, 0.1128, 0.4424], ["Sr", "8f", 0.2348, 0.3538, 0.1332], ["Ge", "4e", 0, 0.6247, 0.25], ["N", "8f", 0.0474, 0.27, 0.5921], ["N", "8f", 0.2461, 0.4602, 0.8397]], "relaxed_in": "r²SCAN", "starting_structure": "a calculated one from the Materials Project"}, "values": {"conductivity_W_per_m_K": null}, "ground_state": {"method": "r²SCAN", "program": "dft", "energy_above_hull_meV_per_atom": 24, "magnetic_order": "none"}, "notes_on_the_results": {"notes": ["The conductivity isn't settled, since the fitted force constants give imaginary phonons, among them a long sound wave of 1i cm⁻¹ at q = (0, 1/6, 0) (in the Brillouin zone of C2/c), moving the atoms mostly along a, with 73% of its kinetic energy on Sr (38% on Sr2 and 35% on Sr1), 15% on Ge and 12% on N, which may be the fit's error or a real instability.", "With the imaginary modes simply left out, phono3py gives 1.8 W/(m K) at 600 K, as a mean over directions, with principal values from 1.5 to 2.0. That is by relaxation times and tunnelling, and without four-phonon scattering. It may be far off, and counts as no value. In our test in DFT, five real crystals with modes of up to 110i cm⁻¹ came out at 0.3 to 1.9 times their measured conductivities.", "A separate calculation of its harmonic spectrum, by frozen waves, found no imaginary mode at its own wavevectors.", "The remaining notes are on the crystal's structure and ground state.", "The crystal lies 24 meV per atom above another structure of this formula, one from OQMD in space group P2_1/c."]}, "run_times": {"this_property": ["Drawing of randomly displaced supercells: 2 s on 4 vCPUs (Intel Xeon).", "r²SCAN single point, 82 runs: from 7 s (54 atoms, 2×2×2 k-mesh) to 44 s (90 atoms, 12 k-points) on 16 vCPUs, summing to 22 min.", "r²SCAN DFPT permittivity and Born charges with their ground state (18 atoms, 48 k-points, further k-points of its own for the field's response): 69 s on 16 vCPUs (AMD EPYC).", "phono3py, harmonic phonons, after a fit of force constants to given forces (18 atoms, 350 q-points): 1.9 min on 16 vCPUs (AMD EPYC).", "phono3py, phonon Boltzmann transport by relaxation times with three-phonon scattering, after a fit of force constants to given forces (18 atoms, 350 q-points): 4.3 min on 16 vCPUs (AMD EPYC).", "Together these used 7.8 vCPU-hours."]}}